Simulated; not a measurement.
{"formula": "PSe3Cl", "space_group": "P2_1", "property": "electric field gradients and quadrupole couplings", "method": {"name": "r²SCAN+rVV10", "program": "dft", "known_error": "In our tests on 74 crystals, 83 quadrupole couplings of various elements lay typically 10% from the measured ones, and within 25% four times in five, though small ones can be far off."}, "notes": ["The gradients are for atoms at rest. Vzz is the tensor's principal value of largest size. A coupling is the size of eQVzz/h, for the isotope's tabulated quadrupole moment Q (Stone, IAEA, INDC(NDS)-0833, 2021). A site's number counts its element's sites in the structure's order.", "The remaining notes are on the crystal's structure and ground state.", "The gap in r²SCAN+rVV10 is typically 20 to 30% too narrow, by our tests."], "caution": "Some of these results are doubtful; see the notes after them.", "values": {"sites": {"P": {"Vzz_1e21_V_per_m2": 5.33, "asymmetry": 0.87}, "Se1": {"Vzz_1e21_V_per_m2": -59.0, "asymmetry": 0.53}, "Se2": {"Vzz_1e21_V_per_m2": -58.8, "asymmetry": 0.47}, "Se3": {"Vzz_1e21_V_per_m2": 44.8, "asymmetry": 0.12}, "Cl": {"Vzz_1e21_V_per_m2": 27.4, "asymmetry": 0.03, "Vzz_axis": "towards a neighbouring P", "isotope": "35Cl", "quadrupole_coupling_size_MHz": 54.1, "highest_NQR_line_MHz": 27.0}}}, "structure": {"cell": {"a": 6.958, "b": 6.286, "c": 6.805, "beta": 99.37}, "sites": [["P", "2a", 0.2333, 0, 0.1871], ["Se", "2a", 0.1578, 0.8652, 0.8787], ["Se", "2a", 0.1843, 0.3533, 0.1996], ["Se", "2a", 0.4744, 0.4362, 0.7196], ["Cl", "2a", 0.0361, 0.8725, 0.3495]], "relaxed_in": "r²SCAN+rVV10", "starting_structure": "a calculated one from the Alexandria database"}, "ground_state": {"method": "r²SCAN+rVV10", "program": "dft", "energy_above_hull_meV_per_atom": 29, "magnetic_order": "none"}, "notes_on_the_results": {"notes": ["Among the atoms of Cl, Vzz lies along 2 different directions.", "By Löwdin's projections, Cl's p orbital along the axis of Vzz holds 1.43 electrons, and the two across it 1.92 each on average. These counts move charge from anions to cations, so they compare only between sites with like neighbours, and to about 0.03 electron. In our tests such counts followed large changes of a gradient, but not always those of about 10%.", "Where the asymmetry is near 1, Vzz's sign and axis say little."]}, "run_times": {"this_property": ["r²SCAN+rVV10 single point with electric field gradients (10 atoms, 126 k-points): 18 s on 4 vCPUs (AMD EPYC).", "r²SCAN+rVV10 single point (10 atoms, 126 k-points): 26 s on 4 vCPUs (AMD EPYC).", "Together these used 2.9 vCPU-minutes."]}}